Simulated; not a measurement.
{"formula": "Fe2Cr3O12", "space_group": "P2_1/c", "property": "orbital make-up of the electronic states", "method": {"name": "r²SCAN+U (U = 2.5 eV on Fe and 1 eV on Cr), with Löwdin's projections of the states", "program": "our DFT code", "known_error": "In our tests on eleven compounds of Cr to Ni, VASP's U, which acts on other orbitals than our DFT code's, gave the d states 1 to 9 points more of the valence edge, in one made the lowest empty state another band's, and moved the d states' centre up by up to 0.4 eV and the anion's p down by up to 0.6 in the five where those were compared, while another choice of orbitals often changes a share by 10 to 60% of itself."}, "notes": ["Our DFT code projects the states on free atoms' orbitals, made orthogonal by Löwdin's method, and our own script averages over energy, so counts and shares are approximate.", "A shell's centre is the mean energy of the middle 80% of its filled states, over all its element's atoms, and its marks are the means around their 10% and 90% points. Its count includes its share of the bonds, so a formally empty shell has one too.", "What a shell has below the lowest energy that is counted, as in the 2s bands of N, O and F, is left out, so its count can be short.", "Energies are from the valence-band top, and states are counted down to −12 eV. A shell may have gaps between its marks, so its centre is a mean and needn't be a level. Weight in a distant band can pull a mark far out, and the centre too.", "The U lowers the filled states of the shell that it acts on and raises the empty ones, so these figures depend on its size.", "The shares of the highest filled and the lowest empty state are means over any states that are degenerate with them. Those within 0.3 eV can differ, since a flatter band nearby can outweigh that state.", "The rest of the states lies in shells that aren't named, such as most elements' outer s, or in no orbital, as between the atoms. Most metals' empty p shells aren't projected on, so their neighbours' counts and shares take in part of that weight.", "The remaining notes are on the crystal's structure and ground state.", "In our tests on oxides, the gap in r²SCAN with a U missed measured ones by 0.5 eV on average, and was about as often too wide as too narrow.", "r²SCAN+U can choose the wrong magnetic order, or give one to a crystal that really has none."], "values": {"filled_shells": {"Fe 3d": {"electrons_per_atom": 5.5, "centre_eV": -5.59, "lower_mark_eV": -6.8, "upper_mark_eV": -1.6}, "Cr 3d": {"electrons_per_atom": 3.9, "centre_eV": -3.7, "lower_mark_eV": -5.0, "upper_mark_eV": -2.2}, "O 2p": {"electrons_per_atom": 4.7, "centre_eV": -2.28, "lower_mark_eV": -4.8, "upper_mark_eV": -0.4}}, "shares_within_0.3_eV_of_the_valence_band_top_percent": {"O 2p": 93, "Fe 3d": 4, "Cr 3d": 1, "the rest": 1}, "shares_within_0.3_eV_of_the_conduction_band_bottom_percent": {"Fe 3d": 46, "Cr 3d": 31, "O 2p": 20, "the rest": 3}, "shares_of_the_highest_filled_state_percent": {"O 2p": 90, "Fe 3d": 7, "Cr 3d": 1, "the rest": 2}, "shares_of_the_lowest_empty_state_percent": {"Fe 3d": 46, "Cr 3d": 33, "O 2p": 18, "the rest": 4}}, "structure": {"cell": {"a": 8.81, "b": 9.024, "c": 15.016, "beta": 125.14}, "sites": [["Fe", "4e", 0.1286, 0.0347, 0.3795], ["Fe", "4e", 0.3705, 0.0316, 0.1179], ["Cr", "4e", 0.0377, 0.6171, 0.6434], ["Cr", "4e", 0.2512, 0.121, 0.6481], ["Cr", "4e", 0.4589, 0.7493, 0.9902], ["O", "4e", 0.0297, 0.7154, 0.1824], ["O", "4e", 0.0978, 0.0018, 0.2407], ["O", "4e", 0.1003, 0.0802, 0.6746], ["O", "4e", 0.1653, 0.0786, 0.5219], ["O", "4e", 0.1895, 0.6093, 0.613], ["O", "4e", 0.1702, 0.0762, 0.963], ["O", "4e", 0.2664, 0.6556, 0.9375], ["O", "4e", 0.2919, 0.2, 0.1669], ["O", "4e", 0.3627, 0.1392, 0.4353], ["O", "4e", 0.4427, 0.0258, 0.7297], ["O", "4e", 0.4664, 0.6798, 0.3922], ["O", "4e", 0.4684, 0.6191, 0.5683]], "relaxed_in": "r²SCAN+U (U = 2.5 eV on Fe and 1 eV on Cr)", "starting_structure": "a calculated one from the Materials Project"}, "ground_state": {"method": "r²SCAN+U", "program": "our DFT code", "energy_above_hull_meV_per_atom": 0, "magnetic_order": "antiferromagnetic"}, "run_times": {"this_property": ["Our DFT code, r²SCAN+U single point with density of states (68 atoms, 3×3×3 k-mesh, 210-point k-mesh for the density of states, spin-polarised): 44 min on 16 vCPUs (Intel Xeon)."]}}